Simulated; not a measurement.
{"film": "amorphous In–Zn oxide (In:Zn = 1:3)", "defect": "one added H", "method": "Plane-wave PAW DFT in VASP 6.6.1, with the potentials In_d, Ga_d_GW, Zn, O and H, at 450 eV, in a periodic amorphous cell of about 72 metal atoms, made self-consistent at the one k-point (¼, ¼, ¼). Each run begins with a rough one in PBEsol, which in a charged cell gives a BRMIX warning, as it starts from neutral atoms. Every run is a single point at a structure that r²SCAN relaxed in our DFT code, in a cell that a learned potential had quenched. A defect's structure is a minimum from a search about one site. It needn't be the lowest there, nor its charge the stable one. The cell has one defect for about 100 O, and a uniform background cancels any charge. Its O are matched to the perfect film's by the least movement, which also names any vacant site, and a distance from the defect is from the nearest of that site and its H. The O K edge is the absorption of X-rays by one O's 1s electron, in the dipole approximation, as the mean of three polarisations. The cell is made self-consistent, without spin, with a whole 1s electron or half of one taken from that O and from the cell, in the meta-GGA r²SCAN or LAK. With that density held, the empty levels are found at four special k-points. A line's energy is its level, plus the cost in total energy of the whole hole in the same functional, plus one constant for each method, which puts crystalline ZnO's highest peak at 537.6 eV, the median of seven published spectra, which span 1.1 eV. Lines are Gaussians, 1 eV wide at half height, and there are no vibrations or excitations of a second electron. Everything is for 528 to 548 eV. The edge is where the cross-section first reaches 0.25 Mb, the mean energy is weighted by it, and a peak is a maximum that stands out by 3% of the highest. An initial-state shift is the depth of r²SCAN's 1s level with no hole, less the mean in the perfect cell. For that, the levels of the half of the atoms that lie furthest from the defect are aligned with the perfect cell's. The O is the hydroxyl's, or at a vacancy the one within 4 Å whose level the vacancy changes most, up or down. It's compared with the O at the same site of the perfect film. A film's spectrum would be the mean over all its O. The initial-state shifts aren't corrected for the charged defect's periodic images or background. In, Ga and Zn count as bonded to O within 2.65, 2.35 and 2.5 Å, and to H within 2.45, 2.2 and 2.25, and H to O within 1.3.", "film's_making": "The film is modelled by 7 cubic, periodic and stoichiometric cells of 153 atoms, with no surface and no hydrogen of their own. A learned potential cooled each from a melt, at 30 K/ps from 1,900 to 700 K, at no pressure. Most compositions were cooled more slowly, but those like this one then tend to crystallise. 3 more of this film's cells were dropped for beginning to crystallise. r²SCAN relaxed the cells to zero pressure, though a cube keeps a shear stress of about 1 GPa, and aged them: it put a vacancy (neutral, and +2) or a proton at each O, or a hydride beside each metal atom, relaxed, undid that and relaxed again, and kept any form that was over 0.04 eV lower with no O–O or metal–metal bond. A wider search can still find lower ones. A sputtered or ALD film isn't made so, and its structure may differ.", "known_errors": "At three sites in r²SCAN with a whole hole, a 3×3×3 mesh in place of the four k-points changed the cross-section by 1% on average, and moved the edge and peaks by at most 0.1 eV, though a faint peak can come or go. No larger cell was tried, and no second code has repeated a spectrum.", "lab_check": "Six measured peaks of crystalline β-Ga₂O₃, In₂O₃ and Mg(OH)₂ were compared with our nearest ones. On the scale that we had fixed beforehand, from the highest peaks of ZnO and MgO, r²SCAN's with a whole hole were 1.0 eV off on average, or 30% of the peaks' spacing, which misses our bar of 15%. That matched different peaks of MgO, so after seeing the spectra we set the scale here on ZnO alone. On it the miss is 0.5 eV (15%) with a whole hole in either functional, which is no fresh test. Half a hole does as well on the oxides, but gives no separate first peak in the hydroxide. The heights weren't checked, and we found no measured spectrum of a film like these or of a defect.", "series": "O K edges: added H atoms in amorphous In–Zn oxide (In:Zn = 1:3)", "cell": {"name": "cell 1, site 91", "atoms_with_no_defect": "In18 Zn54 O81", "side_Å": 12.35, "film's_density_g/cm³": 6.03}, "charge": "+1", "hydrogen_is": "a hydroxyl", "atoms_within_4_Å_of_the_defect_or_described_below,_by_their_numbers_in_this_cell,_xyz_in_Å": "H 153: 0.00 0.00 0.00; O 132: 0.55 -0.29 0.77; O 147: -0.96 0.00 -1.55; Zn 41: 1.42 -1.84 -0.11; In 14: -0.84 -1.56 2.05; O 103: -0.70 2.40 1.09; Zn 59: -2.65 -0.19 -0.70; Zn 22: 1.09 2.11 1.51; In 4: -0.17 1.75 -2.24; O 91: -2.51 -0.56 1.23; Zn 51: -2.27 1.42 1.55; O 149: 0.05 -3.06 0.76; Zn 38: -0.59 -1.56 -2.71; O 79: 0.87 -2.47 -1.85; O 122: 1.92 1.02 -2.64; Zn 42: 2.34 -0.29 2.56; O 142: 0.79 -1.28 3.39; O 76: 3.25 -1.72 -0.75; O 115: 3.56 0.58 1.13; O 123: 0.76 3.44 -1.38; O 124: 1.57 1.38 3.21; O 101: -3.49 1.62 -0.08; Zn 36: 3.04 -0.55 -2.37", "O": "atom 132", "is": "a hydroxyl's O", "neighbours_(and_how_many_O_each_metal_has)": "Zn at 1.98 Å (4 O), In at 2.28 Å (5 O); H at 0.987 Å", "from_the_defect_Å": 0.99, "in_the_perfect_film": "Zn at 1.88 Å (4 O), Zn at 2.07 Å (5 O), Zn at 2.14 Å (4 O), In at 2.22 Å (5 O)", "moved_from_there_Å": 0.36, "initial-state_shift_in_r²SCAN_eV": 0.53, "of_which_the_change_from_the_perfect_film_eV": 0.87, "absorption_in_the_perfect_film": {"cross-section_in_Mb_at_every_0.5_eV_from_528_eV": {"r²SCAN, whole hole": "0.00 0.00 0.00 0.00 0.02 0.08 0.17 0.30 0.45 0.65 0.81 0.91 0.82 0.75 0.74 0.72 0.74 0.73 0.65 0.59 0.59 0.60 0.57 0.55 0.55 0.60 0.66 0.63 0.59 0.59 0.53 0.45 0.40 0.36 0.31 0.27 0.27 0.27 0.28 0.31 0.31", "r²SCAN, half a hole": "0.00 0.00 0.01 0.02 0.07 0.14 0.25 0.34 0.45 0.62 0.84 0.90 0.88 0.90 0.86 0.83 0.83 0.83 0.75 0.70 0.75 0.73 0.65 0.62 0.69 0.78 0.77 0.75 0.78 0.75 0.66 0.58 0.51 0.43 0.35 0.33 0.31 0.32 0.35 0.35 0.34", "LAK, whole hole": "0.00 0.00 0.00 0.01 0.03 0.09 0.19 0.33 0.50 0.69 0.82 0.88 0.78 0.74 0.70 0.67 0.71 0.69 0.61 0.56 0.57 0.57 0.55 0.53 0.54 0.60 0.65 0.62 0.58 0.56 0.50 0.43 0.39 0.35 0.30 0.27 0.27 0.27 0.27 0.30 0.31"}, "peaks_in_eV_(and_Mb)": {"r²SCAN, whole hole": "533.5 (0.91), 541.0 (0.66)", "r²SCAN, half a hole": "533.3 (0.90), 538.1 (0.76), 540.6 (0.79), 542.1 (0.78)", "LAK, whole hole": "533.4 (0.89), 536.1 (0.71), 541.0 (0.65)"}, "edge_eV": {"r²SCAN, whole hole": 531.3, "r²SCAN, half a hole": 531.01, "LAK, whole hole": 531.21}, "mean_energy_eV": {"r²SCAN, whole hole": 538.39, "r²SCAN, half a hole": 538.54, "LAK, whole hole": 538.32}}, "absorption_with_the_defect": {"cross-section_in_Mb_at_every_0.5_eV_from_528_eV": {"r²SCAN, whole hole": "0.00 0.00 0.00 0.00 0.00 0.00 0.00 0.02 0.05 0.14 0.28 0.48 0.65 0.69 0.65 0.58 0.66 0.85 1.06 1.33 1.46 1.28 0.99 0.83 0.72 0.65 0.61 0.59 0.58 0.52 0.46 0.42 0.38 0.37 0.35 0.34 0.31 0.27 0.25 0.26 0.28", "r²SCAN, half a hole": "0.00 0.00 0.00 0.00 0.00 0.00 0.01 0.05 0.10 0.19 0.31 0.45 0.61 0.66 0.53 0.48 0.54 0.65 0.84 1.01 1.08 1.07 1.09 1.22 1.17 1.01 0.95 0.99 0.93 0.81 0.72 0.59 0.51 0.48 0.46 0.42 0.35 0.32 0.30 0.31 0.33", "LAK, whole hole": "0.00 0.00 0.00 0.00 0.00 0.00 0.00 0.01 0.05 0.13 0.28 0.48 0.65 0.69 0.66 0.61 0.67 0.83 1.03 1.34 1.48 1.27 0.94 0.77 0.67 0.62 0.60 0.57 0.57 0.53 0.46 0.42 0.39 0.36 0.35 0.35 0.32 0.27 0.25 0.25 0.27"}, "peaks_in_eV_(and_Mb)": {"r²SCAN, whole hole": "534.4 (0.69), 537.9 (1.46)", "r²SCAN, half a hole": "534.3 (0.66), 539.6 (1.23)", "LAK, whole hole": "534.4 (0.69), 537.9 (1.48)"}, "edge_eV": {"r²SCAN, whole hole": 532.9, "r²SCAN, half a hole": 532.76, "LAK, whole hole": 532.92}, "mean_energy_eV": {"r²SCAN, whole hole": 539.16, "r²SCAN, half a hole": 539.76, "LAK, whole hole": 539.16}}, "change_from_the_perfect_film_eV": {"edge": {"r²SCAN, whole hole": 1.6, "r²SCAN, half a hole": 1.74, "LAK, whole hole": 1.71}, "mean energy": {"r²SCAN, whole hole": 0.77, "r²SCAN, half a hole": 1.22, "LAK, whole hole": 0.84}}, "run_times": ["r²SCAN ground state, with core levels and field gradients, in VASP, 2 runs (153 to 154 atoms): 464 to 516 s each on 16 vCPUs (AMD EPYC, Intel Xeon).", "r²SCAN single point with a core hole, and its absorption at that density, in VASP, 2 runs (153 to 154 atoms): 1,617 to 1,654 s each on 16 vCPUs (AMD EPYC).", "r²SCAN single point with half a core hole, and its absorption at that density, in VASP, 2 runs (153 to 154 atoms): 1,546 to 1,548 s each on 16 vCPUs (AMD EPYC).", "LAK single point with a core hole, and its absorption at that density, in VASP, 2 runs (153 to 154 atoms): 2,046 to 2,218 s each on 16 vCPUs (AMD EPYC).", "LAK ground state, with core levels and field gradients, in VASP, 2 runs (153 to 154 atoms): 387 to 472 s each on 16 vCPUs (Intel Xeon)."]}